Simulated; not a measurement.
{"formula": "HfSnO4", "space_group": "I4_1/a", "property": "spin–orbit splittings at the band edges", "method": {"name": "r²SCAN with spin–orbit coupling", "program": "dft", "known_error": "In our tests on 11 semiconductors with no atom heavier than tellurium, r²SCAN's split-off energies were typically 5% under the measured ones (in Carrier and Wei, arXiv:cond-mat/0403409), while its gaps are usually too narrow, and its spin splittings have had only one test against measurement (Sakano et al., arXiv:1205.3005)."}, "notes": ["The bands, and so the gap, were made self-consistent with spin–orbit coupling, with no atom moved.", "The crystal has an inversion, which with time reversal keeps every level twofold, so no band's spins are split.", "The remaining notes are on the crystal's structure and ground state.", "The gap in r²SCAN is typically 20 to 30% too narrow, by our tests."], "structure": {"origin_choice": 2, "cell": {"a": 5.071, "c": 10.563}, "sites": [["Hf", "4a", 0, 0.25, 0.125], ["Sn", "4b", 0, 0.25, 0.625], ["O", "16f", 0.2072, 0.02, 0.2832]], "relaxed_in": "r²SCAN", "starting_structure": "a calculated one from the Open Quantum Materials Database"}, "values": {"r²SCAN_gap_without_the_coupling_eV": 3.83, "r²SCAN_gap_with_the_coupling_eV": 3.83, "valence_top_at": "Γ", "conduction_bottom_at": "Γ", "valence_spin_splitting_meV": 0, "valence_spin_splitting_coefficient_α_eV_Å": 0, "conduction_spin_splitting_meV": 0, "conduction_spin_splitting_coefficient_α_eV_Å": 0}, "ground_state": {"method": "r²SCAN", "program": "dft", "energy_above_hull_meV_per_atom": 88, "magnetic_order": "none"}, "notes_on_the_results": {"notes": ["Without the coupling, neither edge is a threefold level that lies clear of the other bands, so no split-off energy is given.", "The remaining notes are on the crystal's structure and ground state.", "Another structure of this formula, one from Alexandria in space group I4_1md, lies 38 meV per atom below the crystal."]}, "run_times": {"this_property": ["r²SCAN+SOC single point with band energies (12 atoms, 75 k-points, with a search for the band edges over many further k-points): 13 s on 16 vCPUs (AMD EPYC)."]}}